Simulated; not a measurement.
{"formula": "Ni8Pt", "space_group": "I4/mmm", "property": "band gap", "method": {"name": "HSE06, without phonons or spin–orbit coupling", "program": "dft", "known_error": "In our tests HSE06 closed several narrow gaps, of up to 0.3 eV, and an optical one of 0.75 eV. A zero can also be false where the real crystal has a lower symmetry."}, "notes": ["The remaining notes are on the crystal's structure and ground state.", "r²SCAN can give a metal moments that are too large, or that the real one lacks, and can choose the wrong order."], "values": {"band_gap_eV": 0.0}, "structure": {"cell": {"a": 7.515, "c": 3.545}, "sites": [["Ni", "8h", 0.3285, 0.3285, 0], ["Ni", "8i", 0.3382, 0, 0], ["Pt", "2a", 0, 0, 0]], "relaxed_in": "r²SCAN", "starting_structure": "a calculated one from the Alexandria database"}, "ground_state": {"method": "r²SCAN", "program": "dft", "energy_above_hull_meV_per_atom": 8, "band_gap_eV": 0.0, "band_gap_with_spin_orbit_eV": 0.0, "magnetic_order": "ferromagnetic"}, "notes_on_the_results": {"notes": ["Neither spin has a gap at the Fermi level in HSE06."]}, "run_times": {"this_property": ["HSE06 single point with band energies (9 atoms, 192 k-points, bands at 5 k-points, spin-polarised): 4.2 min on 16 vCPUs (AMD EPYC).", "HSE06 single point (9 atoms, 192 k-points, spin-polarised): 2.6 min on 16 vCPUs (AMD EPYC).", "Together these used 1.8 vCPU-hours."]}}